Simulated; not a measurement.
{"material": "amorphous SiO₂/largely crystalline HfO₂ with an oxide layer of 75% Rb and 25% Y", "family": "dipole layers between amorphous silica and largely crystalline hafnia", "design": {"dopant": "Rb", "codopant": "Y", "share": 25}, "added_cations_1e14_per_cm2": {"Rb": 5.44, "Y": 1.81}, "method": "Learned potentials made this structure. NEP89 quenched the two films, and PET-MAD relaxed them, and then, with every mass set to 25 u, melted the middle of the stack at 5000 K, held it at 3200 K for 4.5 ps, cooled it to 1400 K in 9 ps and then to 100 K, and relaxed it. r²SCAN at 500 eV (PAW, Γ point, dipole correction) then relaxed it for up to 12 steps, towards 0.12 eV/Å. Atoms tagged 0 stayed where the potentials put them, and those tagged 2 moved as one body. The undoped stacks' and crystalline oxides' values were calculated beforehand in the DFT code, with the same PAW files. A threshold shift is the vacuum step of a blank, which is the same stack with a layer of HfO₂, less this stack's.", "check_against_measurements": "This method missed its check: for six elements, differences between mean shifts were 0.32 V off, where 0.25 was allowed and predicting no change gives 0.44. That supports a large change's direction, and not its size. The other quantities are unchecked. No measured shift was compared for Rb. Measured with Y alone, in other stacks: −0.14 V for 0.1 nm of its oxide, and −0.22 V for 0.7 nm (Zheng et al., IEEE Transactions on Electron Devices, 2022).", "limits": "There is no silicon channel, gate metal or fixed charge, and the layer was put at the interface by hand. The potentials have no explicit long-range electrostatics. PET-MAD's energies favour large dipoles more than r²SCAN's do, so it probably exaggerates differences between layers. The slab's free faces can set its gap. The melt's height is fixed by an assumed volume for each oxide, which the added thickness mostly repeats.", "note": "This is one small glass. Its step scatters from glass to glass by 0.6 to 1.2 V, depending on the layer, so only the mean of many is a prediction. A state's shares are as the DFT code divides it among the atoms, and another division would give other shares.", "zero_of_the_shifts": "The blank only adds HfO₂ to HfO₂, which should shift nothing, yet its vacuum step lies 0.26 ± 0.05 V from that of the stack with no layer, for an unknown cause. So the zero of these shifts is unsure by about that much, and those from the blank were mostly more negative than the measured ones.", "threshold_shift_of_all_cells_V": {"mean": -1.668, "standard_error": 0.107, "cells": 122, "mean_from_the_stack_with_no_layer": -1.406}, "r2SCAN": {"vacuum_step_hafnia_less_silica_eV": -0.435, "slab_gap_eV": 4.137, "highest_filled_state_shares": {"O": 0.95, "Si": 0.0, "Hf": 0.04, "Rb": 0.0, "Y": 0.0}, "lowest_empty_state_shares": {"O": 0.61, "Si": 0.22, "Hf": 0.02, "Rb": 0.14, "Y": 0.02}, "threshold_shift_V": -0.45, "largest_force_left_eV_per_angstrom": 0.057, "dopants": {"Rb": {"effective_coordination_number": 5.61, "oxygen_bond_angstrom": 2.895, "share_of_its_oxygens_on_Si": 0.61, "share_of_its_oxygens_on_Hf": 0.43}, "Y": {"effective_coordination_number": 4.68, "oxygen_bond_angstrom": 2.194, "share_of_its_oxygens_on_Si": 0.6, "share_of_its_oxygens_on_Hf": 0.5}}, "Si_O_Si_bridges": 44, "oxygens_on_one_Si": 8, "O_O_bonds": 0}, "structure_from_the_learned_potentials": {"cell_angstrom": [10.5, 10.5, 29.0], "elements": "O Si O O O O Si O O O Si O O Si O O Si Si Si O O Si O O O Si Si O Si O O O Si O O Si Si O O Si O Si O Si O O O O Si Si O O Si O O Si O O Si O O O O O O O Si O O O Si O O O Hf O O O O O Hf O O Hf O O Hf O O O Hf O O O Hf O O O Hf O Hf O O O O O O O O O O O Hf O O Hf Hf Hf O O Hf O O Hf Hf Hf Hf Hf Hf Hf O O O Hf Hf Hf O O O O O O Hf O Rb Rb Rb O O O Y O Rb Y Rb O Rb O", "tags": "01001000101100110111010010110011010010011000100000010010000101110110111111221222111211221221211221211122211212222211212222212122211111112111121211111111111111", "positions_angstrom": [[7.891, 5.193, 6.182], [9.374, 1.769, 10.206], [6.822, 0.282, 7.912], [1.609, 0.13, 7.863], [1.746, 2.069, 10.084], [0.536, 1.276, 5.741], [8.693, 3.921, 6.846], [8.406, 7.182, 7.884], [3.588, 8.964, 11.779], [0.491, 7.145, 7.776], [8.822, 4.671, 9.939], [7.828, 1.74, 9.74], [2.058, 3.404, 5.232], [9.74, 7.282, 8.822], [9.662, 6.089, 9.991], [7.161, 8.921, 9.696], [4.563, 2.6, 8.121], [2.398, 7.913, 11.455], [5.93, 3.727, 15.602], [7.314, 4.835, 10.462], [5.439, 8.671, 7.615], [10.012, 9.333, 11.022], [3.94, 5.146, 5.094], [1.858, 6.798, 5.503], [2.673, 4.795, 9.51], [4.308, 0.776, 5.792], [5.974, 5.78, 10.786], [0.975, 8.866, 11.549], [6.03, 9.64, 8.766], [7.02, 7.79, 5.709], [6.203, 9.585, 12.053], [4.363, 0.948, 12.191], [7.302, 1.797, 8.178], [9.894, 8.736, 9.522], [4.41, 7.724, 5.348], [0.564, 7.515, 6.18], [7.193, 8.575, 11.28], [9.622, 7.086, 5.552], [4.414, 2.258, 5.044], [2.797, 3.388, 10.371], [9.812, 0.509, 11.185], [1.221, 1.483, 8.665], [6.127, 2.892, 8.219], [3.434, 6.524, 5.83], [5.043, 5.039, 11.801], [3.928, 3.719, 7.166], [5.436, 10.142, 5.435], [4.317, 1.161, 7.384], [8.194, 6.815, 6.303], [3.628, 3.622, 5.577], [8.135, 2.38, 6.894], [6.233, 2.255, 14.99], [0.884, 2.815, 6.162], [3.536, 6.479, 7.439], [10.117, 1.42, 8.832], [1.424, 10.497, 6.241], [8.848, 4.271, 8.407], [2.868, 0.084, 5.504], [5.616, 8.594, 5.999], [9.522, 3.352, 10.755], [0.703, 9.109, 5.922], [6.693, 7.07, 11.464], [2.612, 3.646, 11.936], [4.92, 10.166, 9.821], [10.112, 3.799, 6.073], [4.107, 2.699, 9.664], [3.468, 6.172, 9.062], [1.507, 2.741, 7.678], [5.068, 6.149, 9.473], [8.731, 8.752, 11.857], [4.719, 10.115, 11.48], [2.675, 7.334, 9.934], [4.786, 0.731, 18.416], [2.85, 0.63, 15.723], [10.086, 0.604, 22.427], [8.338, 9.988, 22.14], [9.991, 0.71, 20.29], [6.586, 9.666, 23.952], [8.337, 7.264, 21.948], [8.333, 2.014, 21.941], [1.225, 1.577, 16.283], [0.359, 2.424, 14.827], [8.053, 6.076, 18.236], [4.835, 8.518, 23.529], [10.071, 6.482, 20.248], [1.775, 6.068, 18.092], [1.334, 8.52, 23.533], [1.334, 4.742, 22.143], [6.65, 3.246, 19.404], [4.835, 9.989, 22.138], [8.334, 3.265, 23.527], [4.829, 3.401, 16.869], [8.336, 4.739, 22.14], [2.68, 5.125, 15.499], [8.154, 7.238, 19.796], [3.086, 1.973, 23.896], [3.09, 7.224, 23.905], [1.13, 8.821, 18.676], [6.585, 5.853, 22.432], [3.124, 0.937, 20.355], [10.113, 10.216, 18.44], [10.415, 0.053, 16.526], [4.833, 4.741, 22.141], [6.582, 7.225, 23.9], [6.584, 1.973, 23.894], [3.349, 3.378, 19.444], [7.186, 4.32, 16.458], [4.831, 7.266, 21.945], [1.452, 0.864, 18.447], [4.833, 2.015, 21.94], [10.082, 1.972, 23.899], [1.334, 9.99, 22.14], [3.085, 0.604, 22.426], [1.332, 7.268, 21.95], [4.176, 8.584, 18.111], [8.481, 2.171, 19.863], [8.336, 8.518, 23.531], [3.045, 4.694, 17.356], [3.084, 9.666, 23.953], [1.332, 2.017, 21.943], [4.834, 3.265, 23.526], [10.087, 9.664, 23.956], [10.082, 7.222, 23.909], [1.462, 7.096, 19.78], [10.084, 5.855, 22.434], [1.514, 2.474, 19.638], [1.333, 3.268, 23.529], [6.587, 0.602, 22.425], [3.084, 5.856, 22.433], [6.772, 10.075, 18.525], [8.63, 8.889, 18.684], [3.108, 6.038, 20.373], [6.628, 0.835, 20.299], [6.481, 4.907, 18.263], [4.663, 7.31, 19.715], [4.876, 2.137, 19.861], [6.584, 4.414, 23.954], [6.386, 8.472, 19.716], [3.062, 8.562, 20.366], [10.129, 3.244, 19.562], [4.732, 5.854, 18.149], [10.084, 4.413, 23.956], [2.975, 9.892, 18.946], [3.083, 4.414, 23.956], [9.969, 4.836, 16.859], [1.848, 0.991, 12.839], [2.325, 8.036, 15.846], [6.432, 10.08, 16.624], [5.358, 4.722, 14.515], [6.479, 5.992, 20.264], [3.577, 5.096, 13.377], [1.637, 3.194, 17.545], [6.311, 2.653, 12.176], [4.914, 1.024, 16.178], [0.138, 4.585, 13.187], [8.347, 0.981, 18.266], [8.403, 0.521, 14.759], [2.33, 6.803, 12.608]]}, "structure_after_r2SCAN": {"cell_angstrom": [10.5, 10.5, 29.0], "elements": "O Si O O O O Si O O O Si O O Si O O Si Si Si O O Si O O O Si Si O Si O O O Si O O Si Si O O Si O Si O Si O O O O Si Si O O Si O O Si O O Si O O O O O O O Si O O O Si O O O Hf O O O O O Hf O O Hf O O Hf O O O Hf O O O Hf O O O Hf O Hf O O O O O O O O O O O Hf O O Hf Hf Hf O O Hf O O Hf Hf Hf Hf Hf Hf Hf O O O Hf Hf Hf O O O O O O Hf O Rb Rb Rb O O O Y O Rb Y Rb O Rb O", "tags": "01001000101100110111010010110011010010011000100000010010000101110110111111221222111211221221211221211122211212222211212222212122211111112111121211111111111111", "positions_angstrom": [[7.891, 5.193, 6.182], [9.369, 1.777, 10.201], [6.822, 0.282, 7.912], [1.609, 0.13, 7.863], [1.756, 2.068, 10.07], [0.536, 1.276, 5.741], [8.693, 3.921, 6.846], [8.406, 7.182, 7.884], [3.581, 8.977, 11.746], [0.491, 7.145, 7.776], [8.823, 4.677, 9.935], [7.826, 1.746, 9.736], [2.058, 3.404, 5.232], [9.74, 7.282, 8.822], [9.666, 6.095, 9.985], [7.148, 8.904, 9.692], [4.563, 2.6, 8.121], [2.389, 7.928, 11.43], [5.626, 3.379, 15.545], [7.311, 4.852, 10.434], [5.439, 8.671, 7.615], [9.998, 9.335, 11.005], [3.94, 5.146, 5.094], [1.858, 6.798, 5.503], [2.686, 4.802, 9.498], [4.308, 0.776, 5.792], [5.971, 5.782, 10.774], [0.963, 8.87, 11.517], [6.03, 9.64, 8.766], [7.02, 7.79, 5.709], [6.187, 9.586, 12.049], [4.348, 0.966, 12.16], [7.302, 1.797, 8.178], [9.872, 8.743, 9.505], [4.41, 7.724, 5.348], [0.564, 7.515, 6.18], [7.174, 8.57, 11.276], [9.622, 7.086, 5.552], [4.414, 2.258, 5.044], [2.798, 3.39, 10.356], [9.794, 0.502, 11.16], [1.221, 1.483, 8.665], [6.127, 2.892, 8.219], [3.434, 6.524, 5.83], [5.031, 5.029, 11.766], [3.928, 3.719, 7.166], [5.436, 10.142, 5.435], [4.317, 1.161, 7.384], [8.194, 6.815, 6.303], [3.628, 3.622, 5.577], [8.135, 2.38, 6.894], [5.92, 1.928, 14.899], [0.884, 2.815, 6.162], [3.536, 6.479, 7.439], [10.116, 1.432, 8.826], [1.424, 10.497, 6.241], [8.848, 4.271, 8.407], [2.868, 0.084, 5.504], [5.616, 8.594, 5.999], [9.519, 3.359, 10.744], [0.703, 9.109, 5.922], [6.686, 7.065, 11.484], [2.579, 3.638, 11.911], [4.922, 10.175, 9.81], [10.112, 3.799, 6.073], [4.107, 2.702, 9.658], [3.473, 6.184, 9.061], [1.507, 2.741, 7.678], [5.075, 6.18, 9.463], [8.714, 8.754, 11.841], [4.709, 10.13, 11.464], [2.669, 7.35, 9.91], [4.382, 0.472, 18.188], [2.433, 0.38, 15.498], [9.662, 0.402, 22.189], [7.914, 9.786, 21.902], [9.581, 0.514, 20.057], [6.162, 9.464, 23.714], [7.913, 7.062, 21.71], [7.91, 1.813, 21.703], [0.822, 1.345, 16.062], [0.016, 2.213, 14.59], [7.604, 5.939, 17.98], [4.411, 8.317, 23.291], [9.646, 6.258, 20.001], [1.353, 5.845, 17.847], [0.91, 8.318, 23.295], [0.91, 4.54, 21.905], [6.226, 3.044, 19.274], [4.411, 9.787, 21.9], [7.911, 3.064, 23.289], [4.4, 3.098, 16.679], [7.912, 4.538, 21.903], [2.408, 4.941, 15.294], [7.741, 7.048, 19.57], [2.662, 1.771, 23.658], [2.666, 7.022, 23.667], [0.688, 8.602, 18.461], [6.161, 5.651, 22.194], [2.7, 0.727, 20.112], [9.693, 10.02, 18.213], [10.006, -0.172, 16.294], [4.409, 4.539, 21.904], [6.158, 7.023, 23.662], [6.16, 1.772, 23.657], [2.931, 3.156, 19.22], [6.856, 3.901, 16.467], [4.407, 7.064, 21.707], [1.028, 0.648, 18.214], [4.409, 1.813, 21.703], [9.658, 1.77, 23.662], [0.911, 9.788, 21.902], [2.661, 0.402, 22.188], [0.908, 7.066, 21.712], [3.69, 8.324, 17.858], [8.058, 1.965, 19.633], [7.913, 8.316, 23.293], [2.657, 4.464, 17.168], [2.66, 9.464, 23.715], [0.908, 1.815, 21.705], [4.41, 3.064, 23.289], [9.663, 9.463, 23.718], [9.658, 7.021, 23.671], [1.026, 6.875, 19.534], [9.661, 5.654, 22.197], [1.096, 2.244, 19.425], [0.909, 3.066, 23.291], [6.163, 0.4, 22.187], [2.66, 5.654, 22.196], [6.378, 9.849, 18.315], [8.225, 8.694, 18.498], [2.679, 5.831, 20.128], [6.209, 0.616, 20.064], [6.084, 4.713, 18.142], [4.225, 7.1, 19.476], [4.459, 1.905, 19.625], [6.16, 4.212, 23.716], [5.951, 8.253, 19.475], [2.65, 8.363, 20.145], [9.708, 3.03, 19.308], [4.324, 5.608, 17.937], [9.66, 4.211, 23.719], [2.537, 9.663, 18.718], [2.659, 4.212, 23.718], [9.537, 4.573, 16.734], [1.798, 0.971, 12.742], [1.83, 7.825, 15.643], [6.033, 9.759, 16.42], [5.222, 4.445, 14.443], [6.07, 5.787, 20.04], [3.518, 5.064, 13.33], [1.242, 2.969, 17.31], [6.319, 2.673, 12.234], [4.519, 0.688, 15.954], [0.131, 4.507, 13.214], [7.934, 0.773, 18.034], [7.993, 0.131, 14.536], [2.312, 6.82, 12.575]]}, "run_times": ["melt and quench of 2 cells with the learned potential PET-MAD, 64 runs (158 atoms): 3,027 to 5,849 s each on 4 vCPUs (AMD EPYC).", "r²SCAN relaxation, 123 runs (158 atoms): 144 to 1,060 s each on 16 vCPUs (AMD EPYC, Intel Xeon).", "HSE06 single point, 4 runs (158 atoms): 428 to 952 s each on 16 vCPUs (AMD EPYC, Intel Xeon)."]}